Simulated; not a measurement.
{"formula": "TbNiAl2", "space_group": "Cmcm", "property": "electric field gradients and quadrupole couplings", "method": {"name": "r²SCAN", "program": "our DFT code", "known_error": "In our tests on 74 crystals, 83 quadrupole couplings of various elements lay typically 10% from the measured ones, and within 25% four times in five, though small ones can be far off."}, "notes": ["The gradients are for atoms at rest. Vzz is the tensor's principal value of largest size. A coupling is the size of eQVzz/h, for the isotope's tabulated quadrupole moment Q (Stone, IAEA, INDC(NDS)-0833, 2021).", "The gradient at Ni is less sure than the known error says. In our repeats of gradients over 0.3 × 10²¹ V/m² that passed our other checks, our DFT code's and VASP's sizes differed by over a quarter at 17 of 48 sites of Ni and 12 of 44 of Ir, against 4% of all others.", "In our tests on five metals of lanthanides with 4f in the core, each relaxed in both codes, our DFT code's and VASP's gradients at atoms other than the lanthanide and Pt differed by up to a quarter, and small ones and their asymmetries by more.", "Any hyperfine field from the 4f moments of Tb is left out.", "The remaining notes are on the crystal's structure and ground state.", "Tb is calculated as trivalent, with its 4f electrons held in the core, so their moment and levels are left out. Its PAW file is pslibrary's, regenerated with an added f projector that was set by agreement with VASP."], "caution": "Some of these results are doubtful; see the notes after them.", "structure": {"cell": {"a": 4.027, "b": 10.322, "c": 6.843}, "sites": [["Tb", "4c", 0, 0.0588, 0.25], ["Ni", "4c", 0, 0.7839, 0.25], ["Al", "8f", 0, 0.3378, 0.0554]], "relaxed_in": "r²SCAN", "starting_structure": "a calculated one from the Materials Project"}, "values": {"sites": {"Tb": {"Vzz_1e21_V_per_m2": null}, "Ni": {"Vzz_1e21_V_per_m2": 2.99, "asymmetry": 0.18, "isotope": "61Ni", "quadrupole_coupling_size_MHz": 11.7, "highest_NQR_line_MHz": 5.89}, "Al": {"Vzz_1e21_V_per_m2": 2.21, "asymmetry": 0.16, "Vzz_axis": "along b", "isotope": "27Al", "quadrupole_coupling_size_MHz": 7.83, "highest_NQR_line_MHz": 2.34}}}, "ground_state": {"method": "r²SCAN", "program": "our DFT code", "energy_above_hull_meV_per_atom": 0, "magnetic_order_without_4f_moments": "none"}, "notes_on_the_results": {"notes": ["In 10²¹ V/m², Vzz comes out as −15.9 (asymmetry 0.81) at Tb. That isn't given as a value, since the 4f electrons are frozen as a round shell, which leaves out their own gradient.", "By Löwdin's projections, Al's p orbital along the axis of Vzz holds 0.76 electrons, and the two across it 0.83 each on average. These counts move charge from anions to cations, so they compare only between sites with like neighbours, and to about 0.03 electron. In our tests an imbalance of under 0.2 electron followed the gradient poorly.", "At Ni, a coarser mesh of k-points may change the gradient by up to a quarter, or by 0.04 × 10²¹ V/m² where it is small.", "Where the asymmetry is near 1, Vzz's sign and axis say little."]}, "run_times": {"this_property": ["Our DFT code, r²SCAN single point with electric field gradients, 2 runs (8 atoms): 10 s (1,344 k-points) and 17 s (2,880 k-points) on 16 vCPUs (AMD EPYC).", "Our DFT code, r²SCAN single point (8 atoms, 600 k-points): 19 s on 4 vCPUs (AMD EPYC).", "Together these used 8.5 vCPU-minutes."]}}